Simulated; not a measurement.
{"formula": "Hf3Pt12In", "space_group": "P4/mmm", "property": "Bader charges", "method": {"name": "r²SCAN, with Bader's analysis of the density", "program": "our DFT code", "known_error": "In our tests on over 100 crystals, our DFT code's and VASP's mean charges of an element differed by 0.01 e in the median, and by about 0.3 e at most, in perchlorates, where our DFT code's match a calculation with all the electrons."}, "notes": ["Sites are numbered by element in the order of the structure's list, and are given only where an element's atoms differ by 0.05 e or more.", "A Bader charge is not an oxidation state: in a salt it's usually smaller, and in an alloy it also counts how the atoms share the space.", "Our own script averages the atoms' charges, and gives any maximum of the density on a bond between two like atoms of a non-metal or metalloid to those atoms.", "Electrons between the atoms, as in an electride, count as an atom's unless the density has a maximum there.", "The values leave out spin–orbit coupling."], "values": {"mean_charges_e": {"Hf": 2.0, "Pt": -0.59, "In": 1.1}, "charges_of_unlike_sites_e": {"Pt1": -0.65, "Pt2": -0.46, "Pt3": -0.62, "Pt4": -0.65, "Pt5": -0.54}, "mean_basin_volumes_Å3": {"Hf": 11.3, "Pt": 17.5, "In": 13.2}}, "structure": {"cell": {"a": 4.01, "c": 16.026}, "sites": [["Hf", "1a", 0, 0, 0], ["Hf", "2g", 0, 0, 0.2517], ["Pt", "1c", 0.5, 0.5, 0], ["Pt", "1d", 0.5, 0.5, 0.5], ["Pt", "2h", 0.5, 0.5, 0.2482], ["Pt", "4i", 0, 0.5, 0.1241], ["Pt", "4i", 0, 0.5, 0.3713], ["In", "1b", 0, 0, 0.5]], "relaxed_in": "r²SCAN", "starting_structure": "a calculated one from the Alexandria database"}, "ground_state": {"method": "r²SCAN", "program": "our DFT code", "energy_above_hull_meV_per_atom": 0, "magnetic_order": "none"}, "run_times": {"this_property": ["Our DFT code, r²SCAN single point with Bader charges (16 atoms, 864 k-points): 46 s on 16 vCPUs (Intel Xeon)."]}}